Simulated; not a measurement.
{"film": "amorphous In–Ga oxide (In:Ga = 1:1)", "defect": "two H in an oxygen vacancy", "series": "Pairs of H in oxygen vacancies in amorphous In–Ga oxide (In:Ga = 1:1), from site to site", "method": "Plane-wave PAW DFT in our DFT code, at the one k-point (¼, ¼, ¼) and at the film's own fixed lattice. r²SCAN found the structures, with the middle of a smooth cutoff at 330 eV in the searches and then at 540 eV. HSE06, DD-PBE0 and HISS are single points at those structures, at 510 eV. DD-PBE0 has 1/ε∞ = 0.275 of exact exchange, by the film's calculated ε∞, and HISS is a double range-separated hybrid. An even number of electrons was relaxed without spin, and then tested for a lower magnetic state in r²SCAN, but in the hybrids only at saddles with a narrow gap. \"HSE06, relaxed\" is no single point, but has each structure converged again in HSE06. At each charge DFT relaxed starting structures about the site, and for a full shell that stayed there a learned potential proposed more. The lowest form at the site was taken, which needn't be the lowest in the cell. Where hops were searched, it then settled, step by step, into any lower minimum that it reaches with its electrons kept, either over less than 0.2 eV or, if that minimum is no hop away, by a way no higher than its lowest hop. Values are for the settled form unless they say otherwise. At charge 0 only forms with both H on metals were searched, and others may lie lower. At +2, which was searched less widely, the pair is H₂, or one H on metal with a hydroxyl near it. A formation energy has the Fermi level at the conduction edge, counts O from ½O₂ and H from ½H₂ at rest, and has Kumagai and Oba's correction for a charge's images. A level (q/q′) is the Fermi level at which those charges tie. Levels are counted from the same method's conduction edge in the perfect cell, with its atoms at rest, so a negative one is in the gap and a positive one in the band. That edge is at Γ, from a 2×2×2 mesh. Electrons that spread over more than a quarter of the atoms are the band's, and give no value. Atoms' shares and charges, lengths and harmonic wavenumbers are r²SCAN's. A free energy adds the ideal gas and three modes for each atom that comes or goes, and no other change in the film's vibrations or edges. To see whether the glass itself had relaxed, each full shell's form was undone, with any missing O put back in the best of up to 25 holes. A form one hop away wasn't, and may include such a gain. It's the end of one of the lowest few hops, and others may end lower. In, Ga and Zn count as bonded to O within 2.65, 2.35 and 2.5 Å, and to H within 2.45, 2.2 and 2.25. A bond to O is broken or made if it passes that by 0.15 Å on both sides. Coordinates are in Å from the O, the vacant site, the H or the middle of two H.", "film's_making": "The film is modelled by 8 cubic, periodic and stoichiometric cells of 180 atoms, with no surface and no hydrogen of their own. A learned potential cooled each from a melt, at 10 K/ps from 1,900 to 700 K, at no pressure. r²SCAN relaxed the cells to zero pressure, though a cube keeps a shear stress of about 1 GPa, and aged them: it put a vacancy (neutral, and +2) or a proton at each O, or a hydride beside each metal atom, relaxed, undid that and relaxed again, and kept any form that was over 0.04 eV lower with no O–O or metal–metal bond. A wider search can still find lower ones. A sputtered or ALD film isn't made so, and its structure may differ.", "known_errors": "At 34 sites r²SCAN's search was repeated with twice the effort and another seed. Of their 60 forms, 49 kept their energy within 0.05 eV. Seven came out lower, by up to 0.4 eV (about 30% of r²SCAN's gap), and four higher, by up to 0.75. Forms in five compositions were relaxed again in cells eight times as large, in r²SCAN at the lower cutoff and with no new search. Some bare vacancies then gave their electrons to the band, and fell by 0.4 to 1.5 eV (30% of r²SCAN's gap or more), so the small cell can hold forms that a film wouldn't. They were all three neutral ones whose filled level lay within 0.3 eV of the conduction edge, three of 13 from there to 0.7, and seven of nine at +1 within 0.6, but none of 13 deeper forms. With electrons kept at the defect, 39 levels moved by 0.05 eV (root mean square; 4% of that gap), and 81 formation energies by 0.06, but 20 others, in which more than five atoms move over 0.5 Å, by 0.18 (15%). At the same structures, 16 r²SCAN levels differed in VASP by 0.04 eV, and 40 formation energies by 0.07 (root mean squares; 3 and 5% of the gap). From each method's conduction edge, 29 levels lay on average 0.57 eV higher in r²SCAN than in the RPA with G₀W₀'s edge, and 0.40 higher in HSE06 (19 and 14% of G₀W₀'s gap). DD-PBE0's and HISS's differed from the RPA's by 2 and 5% of it (root mean squares), though their gaps are 17% wider.", "lab_check": "We found no measured thermodynamic level or formation energy of this defect in an amorphous film, so those and their trends with composition are unchecked. HSE06's gap of amorphous InGaZnO₄ is 21% under measured ones, and DD-PBE0's and HISS's are 8 to 9% over.", "cell": {"atoms": "In36 Ga36 O108", "side_Å": 13.16, "film's_density_g/cm³": 6.02}, "site": "cell 8, site 73 (In2Ga), an O that was chosen at random, apart from its cell's others", "that_O_in_the_perfect_film": {"its_metals_(and_how_many_O_each_has)": "Ga at 1.83 Å (4 O), In at 2.11 Å (5 O), In at 2.16 Å (6 O)", "Bader_charge_e": -1.28, "electron's_potential_energy_over_the_mean_at_O_eV": -0.16, "atoms_within_3.5_Å_xyz": "O 0.00 0.00 0.00; Ga 0.37 -0.23 1.77; In 1.20 -1.13 -1.33; In -2.04 -0.36 -0.62; O -0.98 -1.35 -2.23; O -2.68 0.56 1.14; O 1.37 -2.63 0.20; O 2.24 -0.24 2.06; O -0.55 0.84 2.96; O -1.85 -2.53 0.17; O -1.97 1.63 -1.94; O 0.08 -1.74 2.77; O 3.01 -0.02 -1.41; O 2.39 2.33 0.42; O -0.22 3.31 0.84"}, "cell's_gap_eV": {"r²SCAN": 1.48, "HSE06": 2.55, "DD-PBE0": 3.5, "HISS": 3.57, "HSE06, relaxed": 2.63}, "calculated_static_permittivity_in_the_correction": 12.9, "charges": [{"charge": "+2", "starting_structures": "31, of which 1 went to another place or bonding", "hydrogen_is": "one H on metal and a hydroxyl", "hydrogen": [{"nearest_O_Å": 2.778, "its_metals": "Ga at 1.58 Å (3 O), In at 2.22 Å (5 O)", "other_H_Å": 3.097, "Bader_charge_e": -0.43}, {"nearest_O_Å": 0.972, "next_O_Å": 2.08, "between_those_O_Å": 3.02, "nearest_O's_metals": "In at 2.17 Å (6 O), In at 2.40 Å (5 O), In at 2.47 Å (6 O)", "other_H_Å": 3.097, "Bader_charge_e": 0.58}], "from_the_chosen_site_Å": 1.52, "film's_change": {"furthest_move": "In by 1.54 Å", "move_over_0.5_Å": "1 In", "bonds_broken": "1 In–O and 1 Ga–O", "bonds_made": "2 In–O"}, "atoms_within_3.5_Å_xyz": "H -0.70 1.30 0.47; H 0.70 -1.30 -0.47; O 0.81 -1.47 0.48; Ga -0.32 1.10 1.99; O -1.55 0.17 -1.96; In 0.51 0.96 -2.44; O 1.94 1.52 -1.16; O -2.45 -1.16 0.40; O 1.11 -1.02 -2.49; In -2.73 0.95 -0.38; In 2.63 -0.51 1.16; In -1.11 -2.04 1.80; O 1.56 1.14 2.25; O -0.55 -0.43 2.95; In -2.02 -2.09 -1.54", "H's_wavenumbers_cm⁻¹": [3616, 1772, 948, 792, 771, 603], "formation_energy_eV": {"r²SCAN": 2.85, "HSE06": 3.05, "DD-PBE0": 3.85, "HISS": 3.99, "HSE06, relaxed": 3.12}, "of_which_the_images'_correction_in_r²SCAN_eV": 0.43, "to_add_for_a_free_energy_eV": {"for its O, against 0.2 bar of O₂": {"100 °C": -0.39}, "for its H, against 0.05 bar of H₂": {"100 °C": 0.76}, "note": "Those two gases can't be in equilibrium together. In H₂, water sets a far lower potential for O, which wasn't calculated."}}, {"charge": "+1", "starting_structures": "2, of which 1 trapped their charge elsewhere in the film and 1 gave electrons to the conduction band", "no_form": "r²SCAN found none here, and the hybrids weren't tried."}, {"charge": "0", "starting_structures": "39", "hydrogen_is": "two H on metals", "hydrogen": [{"nearest_O_Å": 2.522, "its_metals": "Ga at 1.63 Å (4 O), In at 2.06 Å (5 O)", "other_H_Å": 2.402, "Bader_charge_e": -0.45}, {"nearest_O_Å": 2.601, "its_metals": "In at 1.73 Å (4 O)", "other_H_Å": 2.402, "Bader_charge_e": -0.37}], "from_the_chosen_site_Å": 0.86, "film's_change": {"furthest_move": "O by 0.85 Å", "move_over_0.5_Å": "1 O", "bonds_made": "1 Ga–O"}, "atoms_within_3.5_Å_xyz": "H -0.58 -0.36 0.99; H 0.58 0.36 -0.99; In 1.11 -1.29 -0.95; Ga 0.21 -0.95 2.29; In -2.33 -0.89 0.04; O 0.99 -2.33 0.92; O -1.27 -1.85 -1.53; O -2.17 1.11 -1.28; O 2.20 1.68 1.06; O -0.41 2.68 1.46; In -1.52 2.86 -0.27; O 3.14 -0.53 -0.91; Ga 3.09 1.21 -0.48; O -2.97 0.05 1.76", "H's_wavenumbers_cm⁻¹": [1730, 1601, 928, 748, 627, 569], "formation_energy_eV": {"r²SCAN": 3.81, "HSE06": 3.62, "DD-PBE0": 3.62, "HISS": 3.8, "HSE06, relaxed": 3.61}, "to_add_for_a_free_energy_eV": {"for its O, against 0.2 bar of O₂": {"100 °C": -0.39}, "for its H, against 0.05 bar of H₂": {"100 °C": 0.61, "250 °C": 0.85}, "note": "Those two gases can't be in equilibrium together. In H₂, water sets a far lower potential for O, which wasn't calculated."}}], "level_(+2/0)_from_the_conduction_edge_eV": {"r²SCAN": 0.48, "HSE06": 0.29, "DD-PBE0": -0.12, "HISS": -0.09, "HSE06, relaxed": 0.24}, "stable_charge_at_the_conduction_edge,_before_any_hop": {"r²SCAN": "+2", "HSE06": "+2", "DD-PBE0": "0", "HISS": "0", "HSE06, relaxed": "+2"}, "those_methods_agree_on_it": false, "formation_energy_of_this_site's_vacancy_with_no_H,_before_any_settling_elsewhere,_by_charge_eV": {"+2": {"r²SCAN": 4.54, "HSE06": 4.72, "DD-PBE0": 5.58, "HISS": 5.98, "HSE06, relaxed": 4.8}, "0": {"r²SCAN": 4.1, "HSE06": 3.93, "DD-PBE0": 3.99, "HISS": 4.42, "HSE06, relaxed": 3.93}}, "energy_of_filling_it_from_H₂,_for_each_H,_with_electrons_at_the_conduction_edge_eV": {"from charge 0 to 0": {"r²SCAN": -0.15, "HSE06": -0.15, "DD-PBE0": -0.18, "HISS": -0.31, "HSE06, relaxed": -0.16}, "from charge +2 to 0": {"r²SCAN": -0.37, "HSE06": -0.55, "DD-PBE0": -0.98, "HISS": -1.09, "HSE06, relaxed": -0.59}}, "note_on_the_runs": "A run of rough relaxations has up to four, with the time of all and the steps of the longest.", "run_times": ["rough r²SCAN relaxations of a search, in our DFT code, 23 runs (180 to 181 atoms): 45 to 615 s each on 8 vCPUs (AMD EPYC, Intel Xeon).", "relaxations with a learned potential, and not DFT, 2 runs (181 atoms): 7 to 8 s each on one shared H100.", "r²SCAN relaxation and single point, in our DFT code, 2 runs (181 atoms): 271 to 332 s each on 8 vCPUs (AMD EPYC).", "single points in HSE06, DD-PBE0, HISS, with the search for lower states, in our DFT code, 3 runs (180 to 181 atoms): 39 to 54 s each on one H200.", "HSE06 relaxation and single point, in our DFT code, 3 runs (180 to 181 atoms): 20 to 28 s each on one H200.", "r²SCAN force constants by finite differences, in our DFT code, 3 runs (180 to 181 atoms): 312 to 803 s each on 8 vCPUs (AMD EPYC).", "the molecule O₂ in each method, in our DFT code (2 atoms): 256 s on 8 vCPUs (AMD EPYC).", "the molecule H₂ in each method, in our DFT code (2 atoms): 149 s on 8 vCPUs (AMD EPYC).", "r²SCAN relaxation and single point, in our DFT code (180 atoms): 12 s on one H200.", "single points in r²SCAN, HSE06, DD-PBE0, HISS, with the search for lower states, in our DFT code (180 atoms): 130 s on one H200.", "single points in HSE06, with the search for lower states, in our DFT code (180 atoms): 44 s on one H200."]}